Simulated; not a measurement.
{"formula": "YFe3", "space_group": "R-3m", "property": "relaxed structure and ground state", "method": {"name": "MS2", "program": "VASP 6.6.1", "in_general": "The crystal is relaxed with density functional theory in VASP, a plane-wave PAW code, using MS2, a meta-GGA functional, with spin. DFT starts from a learned potential's guess (PET-MAD or PET-OMat) where that lies near the starting structure, and from the starting structure too where the guess goes far. A few collinear magnetic orders are tried wherever a moment survives, and the relaxation keeps the starting symmetry unless such an order lowers it. All this is at 0 K, for perfectly ordered crystals, without zero-point energy, spin–orbit coupling, a Hubbard U or long-range dispersion forces. VASP gives the energies, forces and stresses, and our own optimiser moves the atoms and the cell, with the stress corrected for the finite cutoff. In our tests, runs on one structure settled in states up to 0.17 eV per atom apart, and volumes were up to 8% too small.", "caveats": ["In our tests on magnetic metals, MS2's runs in VASP on one structure settled in states up to 0.17 eV per atom apart."]}, "structure": {"cell": {"a": 5.078, "c": 24.019}, "sites": [["Y", "3a", 0, 0, 0], ["Y", "6c", 0, 0, 0.1416], ["Fe", "3b", 0, 0, 0.5], ["Fe", "6c", 0, 0, 0.3325], ["Fe", "18h", 0.1652, 0.8348, 0.4152]], "relaxed_in": "MS2", "starting_structure": "a calculated one from the Materials Project", "before_relaxation": {"space_group": "R-3m", "cell": {"a": 5.147, "c": 24.315}, "sites": [["Y", "3a", 0, 0, 0], ["Y", "6c", 0, 0, 0.142], ["Fe", "3b", 0, 0, 0.5], ["Fe", "6c", 0, 0, 0.3326], ["Fe", "18h", 0.166, 0.834, 0.4143]]}}, "values": {"volume_Å3_per_atom": 14.9, "density_g_per_cm3": 7.15, "formation_energy_eV_per_atom": 0.058, "band_gap_eV": 0.0, "magnetic_order": "ferromagnetic", "net_spin_moment_μB_per_formula_unit": 5.6, "largest_atomic_spin_moment_μB": 2.47}, "notes_on_the_results": {"notes": ["Relaxed YFe₃: space group R-3m, 12 atoms in the primitive cell, 14.90 Å³ per atom, 7.15 g/cm³", "Neighbours: Y1 has 18 Fe (6 at 2.93 and 12 at 3.21 Å) and 2 Y at 3.40 Å. Y2 has 12 Fe (6 at 2.92, 3 at 2.99 and 3 at 3.02 Å) and 4 Y (3 at 3.17 and 1 at 3.40 Å). Fe1 has 6 Fe at 2.50 Å and 6 Y at 2.99 Å [icosahedron]. Fe2 has 9 Fe (3 at 2.45, 3 at 2.46 and 3 at 2.93 Å) and 3 Y at 2.93 Å. Fe3 has 7 Fe at 2.45 to 2.56 Å and 5 Y (2 at 2.92, 1 at 3.02 and 2 at 3.21 Å) [icosahedron].", "Formation energy: 0.058 eV per atom, from hcp Y (space group P6_3/mmc, ferromagnetic in MS2, unlike the real metal) and ferromagnetic bcc Fe (space group Im-3m).", "Magnetism: ferromagnetic, with a net moment of 5.60 μB per formula unit (μ₀M = 1.095 T). The moments within atomic spheres, whose radii are about 0.4 of each atom's shortest bond and so grow with it, are Y1 −0.24, Y2 −0.26, Fe1 0.67, Fe2 2.47, Fe3 2.20 μB. The opposed moments on Y are too small to count in the order's name, and over 0.5 μB they would make it ferrimagnetic.", "No state is clearly lower than this one, of those found from 21 collinear starts (one more did not converge). On the structure relaxed from parallel spins, rougher runs with fewer k-points give the states these energies in meV per Fe, by the share of pairs that are opposed: parallel, 0; parallel on Fe2 and Fe3 with Fe1 opposed, +24; 1/6 of Fe2–Fe3 at 2.45 Å and none of Fe1–Fe3 at 2.50 Å, +30; all of Fe2–Fe3 at 2.45 Å and none of Fe1–Fe3 at 2.50 Å, +57. With each relaxed and with the full k-points, the best other state lies 11.2 meV per Fe higher. The list leaves out further states, from +30 up.", "Band gap (MS2): none, so it is a metal. The density of states at the Fermi level, averaged over about 0.1 eV, is 0.84 per eV per atom. Its spin polarisation is 13%, in favour of the minority spin."]}, "run_times": {"this_calculation": ["VASP, MS2 single point, 7 runs (12 atoms, light settings): from 13 min (32 k-points, spin-polarised) to 47 min (108 k-points, spin-polarised) on 4 vCPUs, summing to 3.0 h.", "VASP, MS2 single point, 18 runs (spin-polarised): from 7.7 min (12 atoms, 196 k-points, light settings) to 5.3 h (24 atoms, 100 k-points, light settings) on 16 vCPUs, summing to 24 h.", "VASP, MS2 single point (24 atoms, 128 k-points, spin-polarised): 76 min on 32 vCPUs (AMD EPYC).", "The learned potential PET-OMat, finite-difference Hessian to precondition DFT's relaxation, 7 runs: from 9 s (12 atoms) to 16 s (24 atoms) on 4 vCPUs (AMD EPYC), summing to 84 s.", "VASP, MS2 relaxation, 5 runs (12 atoms, spin-polarised): from 52 min (108 k-points, 4 steps) to 1.8 h (108 k-points, 5 steps) on 16 vCPUs (AMD EPYC), summing to 6.3 h.", "VASP, MS2 relaxation, 2 runs (24 atoms, spin-polarised): 2.6 h (128 k-points, 3 steps) and 5.6 h (72 k-points, 6 steps) on 32 vCPUs (AMD EPYC).", "VASP, MS2 single point, with its SCF unconverged, 2 runs (24 atoms, 98 k-points, spin-polarised, light settings): 4.1 to 5.5 h each on 16 vCPUs.", "VASP, check of an input that wasn't run, unfinished: 3 s on 16 vCPUs (AMD EPYC).", "VASP, MS2 single point with band energies (12 atoms, 256 k-points, bands at 88 k-points, spin-polarised): 1.7 h on 16 vCPUs (AMD EPYC).", "Together these used 983 vCPU-hours."]}}